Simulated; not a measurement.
{"formula": "Sr3CaRu2O9", "space_group": "P2_1/c", "property": "orbital make-up of the electronic states", "method": {"name": "r²SCAN, with Löwdin's projections of the states", "program": "our DFT code", "known_error": "In our tests on 61 crystals, our DFT code and VASP agreed within 0.05 eV on a centre and 1 point on a share nine times in ten, but another choice of orbitals often changes a share by 10 to 60% of itself, and typically moves a centre by 0.1 eV, or by 0.3 for an early metal's d and 0.7 for a metal's p."}, "notes": ["Our DFT code projects the states on free atoms' orbitals, made orthogonal by Löwdin's method, and our own script averages over energy, so counts and shares are approximate.", "A shell's centre is the mean energy of the middle 80% of its filled states, over all its element's atoms, and its marks are the means around their 10% and 90% points. Its count includes its share of the bonds, so a formally empty shell has one too.", "What a shell has below the lowest energy that is counted, as in the 2s bands of N, O and F, is left out, so its count can be short.", "Energies are from the valence-band top, and states are counted down to −12 eV. A shell may have gaps between its marks, so its centre is a mean and needn't be a level. Weight in a distant band can pull a mark far out, and the centre too.", "The shares of the highest filled and the lowest empty state are means over any states that are degenerate with them. Those within 0.3 eV can differ, since a flatter band nearby can outweigh that state.", "The rest of the states lies in shells that aren't named, such as most elements' outer s, or in no orbital, as between the atoms. Most metals' empty p shells aren't projected on, so their neighbours' counts and shares take in part of that weight.", "The empty d shells of Sr and Ca are projected on for the shares, and not for the counts.", "The d shells of Sr and Ca are wide enough to take in part of the neighbours' states, so their weight in the filled states can be too high.", "The remaining notes are on the crystal's structure and ground state.", "r²SCAN can choose the wrong magnetic order, or give one to a crystal that really has none."], "caution": "The crystal's structure or ground state is in some doubt; see the notes after the results.", "values": {"filled_shells": {"Ru 4d": {"electrons_per_atom": 5.5, "centre_eV": -4.26, "lower_mark_eV": -6.1, "upper_mark_eV": -0.3}, "O 2p": {"electrons_per_atom": 5.1, "centre_eV": -2.7, "lower_mark_eV": -5.4, "upper_mark_eV": -0.9}}, "shares_within_0.3_eV_of_the_valence_band_top_percent": {"O 2p": 57, "Ru 4d": 38, "Sr 4d": 3, "the rest": 3}, "shares_within_0.3_eV_of_the_conduction_band_bottom_percent": {"Ru 4d": 62, "O 2p": 30, "Sr 4d": 3, "Ca 3d": 1, "the rest": 3}, "shares_of_the_highest_filled_state_percent": {"O 2p": 59, "Ru 4d": 37, "Sr 4d": 2, "the rest": 2}, "shares_of_the_lowest_empty_state_percent": {"Ru 4d": 65, "O 2p": 24, "Sr 4d": 5, "Ca 3d": 2, "the rest": 3}}, "structure": {"cell": {"a": 14.018, "b": 5.702, "c": 9.85, "beta": 89.99}, "sites": [["Sr", "4e", 0.0834, 0.0298, 0.6669], ["Sr", "4e", 0.2517, 0.5323, 0.4943], ["Sr", "4e", 0.4124, 0.0297, 0.3326], ["Ca", "2a", 0, 0, 0], ["Ca", "2b", 0.5, 0, 0], ["Ru", "4e", 0.169, 0.5017, 0.8299], ["Ru", "4e", 0.3303, 0.0029, 0.6632], ["O", "4e", 0.0714, 0.1969, 0.3972], ["O", "4e", 0.094, 0.7332, 0.3744], ["O", "4e", 0.115, 0.0132, 0.1554], ["O", "4e", 0.2281, 0.5112, 0.0188], ["O", "4e", 0.25, 0.218, 0.7816], ["O", "4e", 0.2719, 0.719, 0.7591], ["O", "4e", 0.3833, 0.2331, 0.0765], ["O", "4e", 0.4053, 0.6992, 0.0547], ["O", "4e", 0.4276, 0.011, 0.797]], "relaxed_in": "r²SCAN", "starting_structure": "a measured one from the Crystallography Open Database"}, "ground_state": {"method": "r²SCAN", "program": "our DFT code", "energy_above_hull_meV_per_atom": 0, "magnetic_order": "antiferromagnetic"}, "notes_on_the_results": {"notes": ["The remaining notes are on the crystal's structure and ground state.", "Without a U, the gap in r²SCAN of a compound with moments on an open d shell can be several times too narrow.", "The ground state leaves out spin–orbit coupling, which is strong on Ru, and can change or remove the moments, and with them the order and any gap."]}, "run_times": {"this_property": ["Our DFT code, r²SCAN single point with density of states, 2 runs (60 atoms, 45 k-points, 240-point k-mesh for the density of states, spin-polarised): 18 to 21 min each on 16 vCPUs (AMD EPYC).", "Of these, the runs added for the analysis of the shells (methods run: r²SCAN) used 5.6 vCPU-hours.", "Of these, the runs added for the analysis of the band edges (methods run: r²SCAN) used 4.9 vCPU-hours.", "A calculation may also rest on runs that weren't added for it."]}}